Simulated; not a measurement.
{"formula": "Ir", "space_group": "P6_3/mmc", "property": "plasma frequency and Fermi velocity", "method": {"name": "r²SCAN", "program": "The DFT code and BoltzTraP2 26.3.1", "known_error": "In our tests on 28 metals, its plasma frequencies missed the measured ones by 13% in the median and were mostly too high, most of all in the magnets Fe and FeSn, at 1.7 and 2.6 times the measured."}, "notes": ["BoltzTraP2 interpolated the bands from 3120 irreducible k-points. The sums over the Fermi surface are at 300 K, without spin–orbit coupling. The plasma frequency is Drude's, unscreened. All electrons are taken to have one mean free path λ, which isn't calculated. Correlations that make electrons heavier are left out."], "caution": "The crystal's structure or ground state is in some doubt; see the notes after the results.", "values": {"plasma_frequency_eV": 9.34, "rms_fermi_velocity_1e5_m_per_s": 6.58, "resistivity_times_mean_free_path_1e-16_ohm_m2": 3.92, "lowest_plasma_frequency_eV": 8.78, "highest_plasma_frequency_eV": 10.38, "resistivity_times_mean_free_path_along_best_axis_1e-16_ohm_m2": 2.85, "resistivity_times_mean_free_path_along_worst_axis_1e-16_ohm_m2": 4.82}, "measured": ["Measured on Ir (Fm-3m): product of resistivity and mean free path 3.8 10⁻¹⁶ Ω m² (film, 295 K, by Fuchs' model, Fuchs-Sondheimer fit of resistivity against thickness)."], "structure": {"cell": {"a": 2.728, "c": 4.427}, "sites": [["Ir", "2c", "1/3", "2/3", 0.25]], "relaxed_in": "r²SCAN", "starting_structure": "a calculated one from the Alexandria database"}, "ground_state": {"method": "r²SCAN", "program": "dft", "energy_above_hull_meV_per_atom": 90, "magnetic_order": "none"}, "notes_on_the_results": {"notes": ["The plasma frequency is 8.78 eV in the ab plane and 10.38 along c, with a root mean square of 9.34. On their own k-mesh, these sums have 1.10 states per eV and atom at the Fermi level.", "The resistivity times λ is 4.82 × 10⁻¹⁶ Ω m² in the ab plane and 2.85 along c, with a harmonic mean of 3.92.", "The remaining notes are on the crystal's structure and ground state.", "Another structure of this formula, a measured one (COD 9008470) in space group Fm-3m, lies 90 meV per atom below the crystal."]}, "run_times": {"this_property": ["r²SCAN single point with band energies, 8 runs (2 atoms, 1,764 k-points): from 6 s (bands at 198 k-points) to 11 s (bands at 1,560 k-points) on 4 vCPUs (AMD EPYC), summing to 65 s.", "BoltzTraP2, band interpolation and Boltzmann transport, 4 runs (2 atoms, 5 bands): from 10 s (198 irreducible k-points) to 97 s (3,120 irreducible k-points) on 4 vCPUs (AMD EPYC), summing to 2.4 min.", "Together these used 14 vCPU-minutes."]}}